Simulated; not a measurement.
{"formula": "Cs2KPdF6", "space_group": "I4/mmm", "property": "altermagnetism and spin splitting", "method": {"name": "r²SCAN", "program": "dft", "known_error": "Its classing of a given order agreed with a second analysis for all 137 antiferromagnets in our tests, so it is as sure as the calculated order and structure."}, "notes": ["In the calculated order, spins are opposed in half of the Pd–Pd pairs at 6.36 Å and in half at 6.52 Å. The real crystal's pattern can be another.", "The remaining notes are on the crystal's structure and ground state.", "r²SCAN can choose the wrong magnetic order, or give one to a crystal that really has none."], "caution": "The crystal's structure or ground state is in some doubt; see the notes after the results.", "values": {"is_altermagnet": false, "largest_spin_moment_within_a_sphere_μB": 0.61}, "structure": {"cell": {"a": 6.364, "c": 9.437}, "sites": [["Cs", "4d", 0, 0.5, 0.25], ["K", "2a", 0, 0, 0], ["Pd", "2b", 0, 0, 0.5], ["F", "4e", 0, 0, 0.2684], ["F", "8h", 0.2816, 0.2816, 0]], "relaxed_in": "r²SCAN", "starting_structure": "a calculated one from the Materials Project"}, "ground_state": {"method": "r²SCAN", "program": "dft", "energy_above_hull_meV_per_atom": 0, "magnetic_order": "antiferromagnetic"}, "notes_on_the_results": {"notes": ["It isn't an altermagnet, since a translation takes one spin's atoms to the other's, which makes the two spins' bands the same at every k-point. None of the orders that were searched is one.", "The remaining notes are on the crystal's structure and ground state.", "Learned potentials relaxed some other structures of this formula and put them higher, and DFT didn't calculate them, so one may still be lower.", "Without a U, the gap in r²SCAN of a compound with moments on an open d shell can be several times too narrow."]}}